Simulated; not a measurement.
{"material": "amorphous Fe₆₁B₂₁P₁₈", "nominal_atomic_percent": {"B": 21.0, "Fe": 61.0, "P": 18.0}, "how_its_cells_were_made": "The learned potential PET-OMat-S 1.0 cooled 4 melts of about 100 atoms (starting temperature 2100 to 2300 K) at 59 to 64 K/ps, with its pressure corrected to DFT's, to 45% of their starting temperature, and then to 300 K in a few ps. VASP, in r²SCAN at one k-point, with collinear spin from a ferromagnetic start, then relaxed each glass's atoms and volume at 0 K. So fast a quench leaves more disorder than a real glass has, and the composition may really crystallise or unmix.", "cell": "Number 1 of 4. One cell's values scatter about the glass's.", "atoms_in_the_cell": {"B": 20, "Fe": 60, "P": 18}, "structure": {"method": "A learned potential's quench, relaxed in r²SCAN by VASP.", "cubic_cell_side_angstrom": 10.093, "positions_angstrom": {"B": [[2.18, 1.65, 4.43], [0.44, 2.07, 4.45], [2.21, 1.36, 1.52], [6.09, 4.47, 8.89], [5.62, 2.15, 6.73], [3.2, 3.17, 4.3], [5.97, 9.41, 1.5], [4.64, 1.81, 9.86], [5.19, 5.7, 4.14], [5.53, 5.2, 5.81], [2.84, 9.95, 2.41], [0.18, 6.25, 1.2], [4.56, 3.58, 9.38], [8.75, 6.43, 0.38], [2.32, 4.65, 3.7], [0.47, 1.2, 7.9], [5.84, 1.41, 3.71], [0.17, 0.23, 9.39], [1.59, 2.99, 0.68], [1.51, 5.45, 5.02]], "Fe": [[5.87, 1.49, 1.6], [4.69, 3.96, 7.38], [4.76, 7.77, 0.91], [4.56, 5.84, 9.25], [9.6, 2.55, 6.49], [3.8, 1.56, 3.15], [2.86, 9.52, 4.44], [4.75, 7.51, 5.38], [2.07, 6.87, 0.9], [1.62, 9.48, 8.17], [0.05, 1.64, 0.88], [1.35, 5.1, 7.05], [2.29, 1.48, 9.38], [9.85, 8.03, 2.29], [2.14, 6.92, 8.45], [7.3, 1.58, 5.23], [0.91, 0.45, 3.19], [3.58, 6.73, 3.21], [3.57, 2.9, 1.02], [6.31, 2.38, 8.95], [6.58, 8.8, 7.17], [4.84, 9.46, 3.18], [1.59, 2.95, 2.8], [7.24, 5.67, 4.7], [8.7, 1.65, 8.86], [0.34, 8.57, 4.84], [4.44, 0.81, 8.02], [2.52, 4.46, 9.47], [0.98, 6.09, 3.14], [9.98, 4.14, 1.26], [9.01, 1.99, 2.96], [8.08, 4.42, 9.51], [6.44, 6.13, 7.42], [6.74, 6.16, 0.48], [6.18, 7.49, 2.86], [1.57, 3.37, 5.48], [4.32, 4.17, 2.91], [9.92, 4.2, 3.99], [8.35, 7.49, 6.1], [0.09, 8.06, 9.79], [0.29, 5.67, 9.28], [2.24, 7.31, 5.85], [5.86, 3.9, 0.83], [1.44, 9.61, 0.9], [4.24, 8.23, 7.91], [9.11, 9.82, 7.06], [4.02, 0.16, 0.79], [3.57, 1.88, 5.98], [8.35, 7.13, 8.54], [8.51, 5.81, 2.28], [1.21, 0.66, 5.99], [6.98, 3.14, 3.04], [6.12, 9.99, 9.57], [7.14, 3.82, 7.03], [3.57, 5.01, 5.25], [5.31, 0.25, 5.46], [0.51, 3.14, 8.9], [5.34, 3.15, 4.91], [7.21, 10.03, 3.18], [7.7, 8.4, 0.99]], "P": [[9.23, 6.69, 4.18], [8.39, 9.49, 9.26], [6.1, 7.66, 9.11], [6.36, 5.27, 2.56], [7.01, 0.9, 7.4], [9.26, 4.55, 7.62], [2.93, 8.57, 9.8], [2.54, 3.13, 7.55], [8.05, 3.6, 4.99], [9.27, 0.53, 4.87], [7.96, 2.66, 0.81], [3.69, 5.38, 1.17], [9.14, 10.01, 1.82], [3.81, 6.08, 7.16], [3.22, 9.65, 6.55], [1.9, 8.22, 2.88], [6.71, 8.54, 4.83], [0.29, 7.71, 7.26]]}}, "density": {"method": "The volume that VASP's r²SCAN gave after the learned potential's quench.", "known_error": "Against 31 measured amorphous metals it was 3% high on average, and its root-mean-square error in a change was 9%.", "g_per_cm3": 6.66}}